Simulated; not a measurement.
{"formula": "Hf3NiRh2InAl2", "space_group": "Amm2", "property": "electric field gradients and quadrupole couplings", "method": {"name": "r²SCAN", "program": "our DFT code", "known_error": "In our tests on 74 crystals, 83 quadrupole couplings of various elements lay typically 10% from the measured ones, and within 25% four times in five, though small ones can be far off."}, "notes": ["The gradients are for atoms at rest. Vzz is the tensor's principal value of largest size. A coupling is the size of eQVzz/h, for the isotope's tabulated quadrupole moment Q (Stone, IAEA, INDC(NDS)-0833, 2021). A site's number counts its element's sites in the structure's order.", "Spin–orbit coupling is left out, which can move the gradients at and beside Hf and In. In our tests it moved some heavy elements' by next to nothing, and Bi's in Bi₂Se₃ by over half.", "The gradient at Ni is less sure than the known error says. In our repeats of gradients over 0.3 × 10²¹ V/m² that passed our other checks, our DFT code's and VASP's sizes differed by over a quarter at 17 of 48 sites of Ni and 12 of 44 of Ir, against 4% of all others."], "caution": "Some of these results are doubtful; see the notes after them.", "structure": {"cell": {"a": 3.31, "b": 12.571, "c": 7.316}, "sites": [["Hf", "2a", 0, 0, 0], ["Hf", "4d", 0, 0.2043, 0.4112], ["Ni", "2a", 0, 0, 0.6304], ["Rh", "4e", 0.5, 0.1693, 0.1014], ["In", "2b", 0.5, 0, 0.3551], ["Al", "4e", 0.5, 0.1278, 0.7352]], "relaxed_in": "r²SCAN", "starting_structure": "a calculated one from the Open Quantum Materials Database"}, "values": {"sites": {"Hf1": {"Vzz_1e21_V_per_m2": 8.64, "asymmetry": 0.34, "isotope": "177Hf", "quadrupole_coupling_size_MHz": 704, "highest_NQR_line_MHz": 149}, "Hf2": {"Vzz_1e21_V_per_m2": 16.7, "asymmetry": 0.02, "isotope": "177Hf", "quadrupole_coupling_size_MHz": 1364, "highest_NQR_line_MHz": 292}, "Ni": {"Vzz_1e21_V_per_m2": 3.76, "asymmetry": 0.12, "isotope": "61Ni", "quadrupole_coupling_size_MHz": 14.7, "highest_NQR_line_MHz": 7.38}, "Rh": {"Vzz_1e21_V_per_m2": 16.0, "asymmetry": 0.39}, "In": {"Vzz_1e21_V_per_m2": 9.27, "asymmetry": 0.55, "isotope": "115In", "quadrupole_coupling_size_MHz": 173, "highest_NQR_line_MHz": 28.1}, "Al": {"Vzz_1e21_V_per_m2": 0.96, "asymmetry": 0.71, "Vzz_axis": "along a", "isotope": "27Al", "quadrupole_coupling_size_MHz": 3.42, "highest_NQR_line_MHz": 0.948}}}, "ground_state": {"method": "r²SCAN", "program": "our DFT code", "energy_above_hull_meV_per_atom": 11, "magnetic_order": "none"}, "notes_on_the_results": {"notes": ["By Löwdin's projections, Al's p orbital along the axis of Vzz holds 0.78 electrons, and the two across it 0.86 each on average. These counts move charge from anions to cations, so they compare only between sites with like neighbours, and to about 0.03 electron. In our tests an imbalance of under 0.2 electron followed the gradient poorly.", "At Hf1, Hf2, Ni, Rh and In, a coarser mesh of k-points may change the gradient by up to a quarter, or by 0.04 × 10²¹ V/m² where it is small."]}, "run_times": {"this_property": ["Our DFT code, r²SCAN single point with electric field gradients, 2 runs (9 atoms): 32 s (1,200 k-points) and 51 s (2,688 k-points) on 16 vCPUs (AMD EPYC).", "Our DFT code, r²SCAN single point (9 atoms, 600 k-points): 72 s on 4 vCPUs (AMD EPYC).", "Together these used 27 vCPU-minutes."]}}